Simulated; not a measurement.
{"step": "MoF4* → MoF3* + F*", "face": "hexagonal MoSi₂(10-11)", "about": "Part of a network of reactions for the thermal atomic layer deposition of MoSi2 on itself. The slab was cut from the crystal at rev-vdW-DF2's lattice (a = 4.612, c = 6.600 Å), and is 6.8 Å thick, with its lowest 45% of atoms held and Si outermost. In rev-vdW-DF2 it had the lowest surface energy, by only 0.7%, of 24 endings of 6 low-index faces that aren't polar, each in its smallest cell, at chemical potentials midway between those of the film's equilibria with its two neighbouring solids. In rev-vdW-DF2's tests of this slab with Cl, CO and an adatom, a finer k-mesh than the energies' moved an energy of adsorption by up to 0.02 eV (1.5%), a wider cell (where the site was the same) by 0.02 eV (1.3%), and more held layers by 0.03 eV (2.0%), where the percentages are of those energies' mean size. The solid MoSi2 of a cycle's reactions is the usual form, against which this one's static energy is +0.028 eV an atom in rev-vdW-DF2. The film is taken to be this form of the crystal, though it may grow in another, or be amorphous.", "method": "Plane-wave PAW DFT in our DFT code. rev-vdW-DF2 made the structures and vibrations, from starts that learned potentials proposed, and r²SCAN+rVV10, optB88-vdW and RPBE are single points on those structures. optB88-vdW is close kin to rev-vdW-DF2, so their agreement shows little, and RPBE has no dispersion, so it binds large fragments too weakly. A star marks what is adsorbed. Each fragment is alone in its cell on a clean face, where a film that grows is crowded and rough. Energies are electronic, with no zero-point energy unless they say so. The slab is Mo18Si42, with its lowest 27 atoms held, in a cell of 1.07 nm² by 22.5 Å, with a dipole correction. Its k-mesh is 2×2 shifted for structures and 3×3 for energies, which are extrapolated from a Gaussian smearing of 0.2 eV. Each energy had a search for lower electronic states. rev-vdW-DF2's also tested for a magnet, and the other methods have spin only where it found one. Wavenumbers are with the slab held still, so by the reduced mass the stretch of a bond to one of its atoms is too low, by up to about half where that atom is much the lighter. Reactants and products are each at their lowest found, and apart, from runs that aren't among those timed here. Atoms count as bonded within 1.22 times the sum of their covalent radii plus 0.1 Å, and hollows of different stacking aren't told apart.", "search": "The learned potential PET-MAD began 18 scans and 40 guesses with the bonds half made, and refined the lowest, which it also tried at 24 other places. Another learned potential climbed from 32 copies of the lowest tops. DFT tried 3 of the lowest paths, and a lower one may exist. Moves between sites and conformers are taken to be faster than the step. One calculator jumped between all these structures, which is the likely cause of any warning on its trajectory's energy.", "known_errors": ["Against 15 barriers of small molecules on Ru, Rh, Ir and NiAl, derived from measurements (three are those of functionals that match molecular beams, one of them RPBE), the mean absolute error was 0.41 eV (46% of the mean size) in rev-vdW-DF2, 0.50 (55%) in r²SCAN+rVV10, 0.35 (39%) in optB88-vdW and 0.16 (18%) in RPBE. On average rev-vdW-DF2 put the 7 from the gas 0.56 eV (77%) too low, the 5 splittings on the surface 0.29 eV (31%) too low and the 3 recombinations 0.28 eV (22%) too high. In rev-vdW-DF2, 29 differences between them of over 0.2 eV (0.87 on average) were 58% off, and 86% had the right sign. So rev-vdW-DF2 missed our pass mark (0.2 eV and 25%, with differences under 50% off and 85% right in sign). RPBE met it. Trends between faces are barely tested. No measured case had a halogen, a precursor or a large ligand, or was on Mo or a silicide.", "In all 26 whole reactions that were checked against tabulated enthalpies (of metal halides, carbonyls and RuO₄), all four methods put the way from the gaseous precursor to the film too far uphill, by a mean 1.6 to 1.9 eV a molecule (47% to 57% of the mean size). Their spread doesn't show this error, and how it's shared among the steps is unknown.", "A random 162 steps were searched again on PET-MAD alone, about three times as hard and from another seed. In rev-vdW-DF2 its top was over 0.1 eV lower (about 14% of a typical barrier) in 24, and that much higher in 11. Only 10 of the lower ones were converged saddles that lead to the products, and those were at most 0.5 eV lower.", "As a test of the program alone, VASP made r²SCAN+rVV10 single points on the same structures for 1099 steps of smaller fragments without spin. Its barriers differed from our DFT code's by a mean 0.004 eV (0.6% of their mean size), and by at most 0.03."], "outcome": "The top is a saddle that was converged on DFT's forces, with a negative curvature along its mode. DFT relaxations from its two sides gave the structures before and after it. Those could stop at 0.05 eV/Å, so either may be a shelf and no true minimum.", "top_above_the_reactants_eV": {"rev-vdW-DF2": 0.33, "r²SCAN+rVV10": 0.39, "optB88-vdW": 0.39, "RPBE": -0.03, "range": "0.42 eV, 147% of their mean size (0.06 eV without RPBE)"}, "reaction_energy_eV": {"rev-vdW-DF2": -1.25, "r²SCAN+rVV10": -1.18, "optB88-vdW": -1.29, "RPBE": -1.41, "range": "0.23 eV, 18% of their mean size (0.11 eV without RPBE)", "signs": "agree"}, "rates": {"about": "By transition-state theory, at kT/h over the highest in free energy of the top and the two sides, with no tunnelling, diffusion or count of equivalent paths. Where two fragments meet, a constant is per site, and is to be multiplied by both coverages. The adsorbate's atoms vibrate harmonically on a rigid slab, with imaginary modes and those under 50 cm⁻¹ raised to that, which understates the entropy of what is loosely bound.", "°C": [200, 300, 400], "forward": {"rev-vdW-DF2_zero_point_change_to_the_top_eV": -0.02, "rev-vdW-DF2_prefactor_over_the_top_at_300_°C_per_s": "5.7e+13", "log10_rate_constant_per_s": {"rev-vdW-DF2": [10.5, 11.1, 11.5], "r²SCAN+rVV10": [9.8, 10.6, 11.1], "optB88-vdW": [9.8, 10.5, 11.0], "RPBE": [13.0, 13.1, 13.1], "range": [3.2, 2.6, 2.1], "range_without_RPBE": [0.7, 0.6, 0.5]}}, "backward": {"rev-vdW-DF2_zero_point_change_to_the_top_eV": -0.01, "rev-vdW-DF2_prefactor_over_the_top_at_300_°C_per_s": "7.8e+12", "log10_rate_constant_per_s": {"rev-vdW-DF2": [-3.8, -0.9, 1.2], "r²SCAN+rVV10": [-3.8, -0.8, 1.2], "optB88-vdW": [-5.0, -1.9, 0.3], "RPBE": [-3.1, -0.4, 1.5], "range": [1.9, 1.5, 1.2], "range_without_RPBE": [1.2, 1.1, 0.9]}}}, "in_rev-vdW-DF2": {"apart": {"MoF4*": "Mo to 2 Mo and 1 Si; F to 1 Si (×3)", "MoF3*": "Mo to 2 Mo and 3 Si; F to 1 Si (×2)", "F*": "F to 1 Si"}, "along_the_path": {"before": {"eV_against_the_top_on_the_structures_mesh": -0.16, "parting_Mo1–F4_Å": 2.29, "bonded": "Mo to 1 Mo and 4 Si; F to 1 Si"}, "top": {"eV_against_the_top_on_the_structures_mesh": 0.0, "parting_Mo1–F4_Å": 2.97, "bonded": "Mo to 1 Mo and 4 Si; F to 1 Si"}, "after": {"eV_against_the_top_on_the_structures_mesh": -0.37, "parting_Mo1–F4_Å": 3.5, "bonded": "Mo to 1 Mo and 4 Si; F to 1 Si"}}, "at_the_top": {"bonds_to_the_slab_Å": {"Mo1–Si(s)": [2.53, 2.66, 2.75, 3.05], "Mo1–Mo(s)": [3.24], "F4–Si(s)": [1.63]}, "own_bonds_Å": {"Mo1–F2": 1.9, "Mo1–F3": 1.9, "Mo1–F5": 1.88}, "bader_charge_e": -1.0, "bader_charges_e": {"Mo1": 1.67, "F2": -0.58, "F3": -0.62, "F4": -0.86, "F5": -0.6}, "work_function_eV": {"clean": 5.07, "with_it": 5.75}, "d_band_centre_of_the_bonded_atoms_when_clean_eV": -0.28, "moment_of_the_cell_μB": 0.65, "largest_move_of_a_slab_atom_Å": 0.48, "wavenumbers_cm-1": "16i 48 74 90 109 133 134 145 166 216 246 545 584 604 614", "structure_Å": "Mo1 0.00 0.00 1.24; F2 -1.34 -0.32 2.55; F3 -0.32 1.83 1.66; F4 2.68 1.26 1.46; F5 1.38 -1.08 1.93; Mo(s) 0.37 1.39 -1.66; Si(s) 1.22 -0.99 -1.02; Si(s) -1.80 0.09 -0.54; Si(s) 2.33 1.43 -0.12; Si(s) -0.75 -2.23 0.01"}}, "doubts": ["Some of these results are doubtful; see the notes after them."], "notes_on_the_results": {"doubts": ["MoF4* moves an atom of the slab by 0.98 Å, so it doesn't simply lie on the face as that was cut.", "MoF3* moves an atom of the slab by 0.76 Å, so it doesn't simply lie on the face as that was cut.", "MoF3* is 0.59 eV higher in rev-vdW-DF2 in the lowest pose found with no bond past the usual limit."]}, "run_times": ["a search for a fragment's poses with the learned potential PET-MAD (65 atoms): 434 s on 16 vCPUs (AMD EPYC).", "a search for a step's saddles with the learned potential PET-MAD (65 atoms): 739 s on 16 vCPUs (AMD EPYC).", "rev-vdW-DF2 search for a saddle and its ends in our DFT code, with the learned potential PET-MAD choosing the steps, 2 runs (65 atoms): 711 to 1,693 s each on 16 vCPUs (Intel Xeon).", "rev-vdW-DF2 relaxation of a slab in our DFT code (60 atoms): 35 s on 16 vCPUs (Intel Xeon).", "rev-vdW-DF2 single point on a slab in our DFT code, with a search for lower electronic states, 3 runs (60 to 65 atoms): 17 to 528 s each on 16 vCPUs (AMD EPYC, Intel Xeon).", "r²SCAN+rVV10 single point on a slab in our DFT code, with a search for lower electronic states, 2 runs (60 to 65 atoms): 61 to 354 s each on 16 vCPUs (AMD EPYC).", "optB88-vdW single point on a slab in our DFT code, with a search for lower electronic states, 2 runs (60 to 65 atoms): 101 to 136 s each on 16 vCPUs (AMD EPYC, Intel Xeon).", "RPBE single point on a slab in our DFT code, with a search for lower electronic states, 2 runs (60 to 65 atoms): 34 to 242 s each on 16 vCPUs (Intel Xeon).", "searches for saddles and their ends with a learned potential, and not DFT (65 atoms): 11 s on one shared H100.", "rev-vdW-DF2 force constants of an adsorbate by finite differences in our DFT code (65 atoms): 464 s on 16 vCPUs (Intel Xeon)."]}